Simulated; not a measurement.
{"formula": "Ba2Mg3ZnGe4", "space_group": "P-4m2", "property": "orbital make-up of the electronic states", "method": {"name": "r²SCAN, with Löwdin's projections of the states", "program": "our DFT code", "known_error": "In our tests on 61 crystals, our DFT code and VASP agreed within 0.05 eV on a centre and 1 point on a share nine times in ten, but another choice of orbitals often changes a share by 10 to 60% of itself, and typically moves a centre by 0.1 eV, or by 0.3 for an early metal's d and 0.7 for a metal's p."}, "notes": ["Our DFT code projects the states on free atoms' orbitals, made orthogonal by Löwdin's method, and our own script averages over energy, so counts and shares are approximate.", "A shell's centre is the mean energy of the middle 80% of its filled states, over all its element's atoms, and its marks are the means around their 10% and 90% points. Its count includes its share of the bonds, so a formally empty shell has one too.", "In our tests against measurement (in arXiv:1505.05245 and arXiv:2007.11150), r²SCAN put the d states of Zn and Cd 1.6 to 3.2 eV too high.", "Energies are from the Fermi level, and states are counted down to −17 eV. A shell may have gaps between its marks, so its centre is a mean and needn't be a level. Weight in a distant band can pull a mark far out, and the centre too.", "Densities of states are of both spins, and are converged to about 5%, except beside narrow peaks and in dips. Those at the Fermi level are averaged over about 0.1 eV, so beside a steep edge they take in its tail.", "The rest of the states lies in shells that aren't named, such as most elements' outer s, or in no orbital, as between the atoms. Most metals' empty p shells aren't projected on, so their neighbours' counts and shares take in part of that weight.", "The empty d shell of Ba is projected on for the shares, and not for the counts.", "The d shell of Ba is wide enough to take in part of the neighbours' states, so its weight at the Fermi level can be too high.", "These states are calculated without spin–orbit coupling, which would split Ba 5p."], "values": {"filled_shells": {"Ba 5p": {"electrons_per_atom": 6.0, "centre_eV": -13.57, "lower_mark_eV": -13.7, "upper_mark_eV": -13.1}, "Zn 3d": {"electrons_per_atom": 10.0, "centre_eV": -7.12, "lower_mark_eV": -7.4, "upper_mark_eV": -6.9}, "Ge 4s": {"electrons_per_atom": 1.7, "centre_eV": -8.1, "lower_mark_eV": -9.5, "upper_mark_eV": -4.4}, "Ge 4p": {"electrons_per_atom": 3.9, "centre_eV": -1.99, "lower_mark_eV": -4.7, "upper_mark_eV": -0.6}}, "states_at_the_fermi_level_per_eV_per_atom": 0.21, "mean_states_per_eV_per_atom_in_ranges_from_the_fermi_level": {"−1.5 to 0 eV": 0.54, "−0.3 to 0 eV": 0.25, "0 to 0.3 eV": 0.19, "0 to 1.5 eV": 0.16}, "shares_at_the_fermi_level_percent": {"Ge 4p": 75, "Ba 5d": 12, "Ge 4s": 5, "the rest": 7}, "states_at_the_fermi_level_per_eV_per_atom_of_its_element": {"Ba 5d": 0.13, "Zn 3d": 0.01, "Ge 4s": 0.029, "Ge 4p": 0.4}}, "structure": {"cell": {"a": 4.604, "c": 11.273}, "sites": [["Ba", "2g", 0, 0.5, 0.2457], ["Mg", "1a", 0, 0, 0], ["Mg", "2g", 0, 0.5, 0.6317], ["Zn", "1b", 0.5, 0.5, 0], ["Ge", "1c", 0.5, 0.5, 0.5], ["Ge", "1d", 0, 0, 0.5], ["Ge", "2g", 0, 0.5, 0.8705]], "relaxed_in": "r²SCAN", "starting_structure": "a calculated one from the Alexandria database"}, "ground_state": {"method": "r²SCAN", "program": "our DFT code", "energy_above_hull_meV_per_atom": 51, "magnetic_order": "none"}, "notes_on_the_results": {"notes": ["Within 1.5 eV of the Fermi level the density of states, per eV and atom and averaged over about 0.1 eV, is highest (0.84) at −1.35 eV. It stays above half of that from −1.93 to −0.53 eV, which reaches beyond those 1.5 eV. Within 1.5 eV of the Fermi level it is lowest (0.11) at +0.55 eV."]}, "run_times": {"this_property": ["Our DFT code, r²SCAN single point with density of states, 2 runs (10 atoms, 256 k-points, 1,176-point k-mesh for the density of states): 33 to 35 s each on 16 vCPUs (AMD EPYC).", "Of these, the runs added for the analysis of the shells (methods run: r²SCAN) used 8.8 vCPU-minutes.", "Of these, the runs added for the analysis of the Fermi level (methods run: r²SCAN) used 9.3 vCPU-minutes.", "A calculation may also rest on runs that weren't added for it."]}}